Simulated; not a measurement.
{"formula": "Ca3InP3", "space_group": "Pnma", "property": "vacancy", "of": {"defect": "Ca vacancy", "site": ["Ca", "4c", 0.2698, 0.25, 0.2896], "charge": 0}, "method": {"name": "r²SCAN supercell, relaxed in a fixed cell", "program": "dft", "known_error": "In 25 pure metals the vacancy's energy was 0.3 eV from the measured one on average and up to 1.1 eV off, and five vacancies other than O's in compounds with a gap were 0.2 to 1.1 eV too low; no alloy or metallic compound was checked, and of magnetic compounds only two oxides, whose O vacancies were 0.3 and 0.9 eV too high."}, "notes": ["It is in a supercell of 84 atoms that repeats every 12.1 Å.", "In the compound the chemical potential of Ca is at most its element's, and wherever it is lower, the vacancy costs less by as much.", "This functional tends to spread holes that may really be localised, with a distortion and a deep level, and no starting structure was made to localise a single one.", "Only the neutral defect was calculated, though in a crystal with a gap a charged one may cost less.", "An element's sites are numbered in the order in which the structure lists them.", "The remaining notes are on the crystal's structure and ground state.", "The gap in r²SCAN is typically 20 to 30% too narrow, by our tests."], "caution": "Some of these results are doubtful; see the notes after them.", "structure": {"cell": {"a": 12.064, "b": 4.145, "c": 13.512}, "sites": [["Ca", "4c", 0.0665, 0.25, 0.1016], ["Ca", "4c", 0.2698, 0.25, 0.2896], ["Ca", "4c", 0.3471, 0.25, 0.0053], ["In", "4c", 0.0508, 0.25, 0.7], ["P", "4c", 0.0511, 0.25, 0.367], ["P", "4c", 0.1028, 0.25, 0.8865], ["P", "4c", 0.2526, 0.25, 0.6287]], "relaxed_in": "r²SCAN", "starting_structure": "a calculated one from the Materials Project"}, "values": {"formation_energy_with_its_atom_put_in_its_element_eV": 4.3, "the_same_with_no_atom_moved_eV": 4.99, "element_as": "fcc Ca (space group Fm-3m)", "change_of_net_moment_muB": 0.0}, "ground_state": {"method": "r²SCAN", "program": "dft", "energy_above_hull_meV_per_atom": 0, "magnetic_order": "none"}, "notes_on_the_results": {"notes": ["Of the sites that DFT relaxed, the cheapest is Ca2.", "Relaxing moves the nearest atoms: 5 P by between 0.07 Å inwards and 0.16 Å outwards; 2 In by 0.26 Å inwards. The only distance that shortens by 0.4 Å or more, to under 3.6 Å, is Ca–P, from 3.59 to 3.13 Å.", "The crystal's gap in r²SCAN is 1.31 eV, and the vacancy leaves 2.0 holes in the valence band or near it. Electrons or holes crowd the band of so small a cell, and an estimate of that, 0.30 eV, has been taken off the energy. Even so, the vacancy's energy can lie 0.5 eV from a lone one's.", "A learned potential (PET-OMat) gave DFT its first guesses, and found no other low minimum by pushing the atoms around this vacancy. From the undistorted crystal, DFT reached the same energy. 12 further starting structures for DFT had a new bond between two of the vacancy's anions. Those gave no clearly lower form. Also relaxed: Ca3 from its first guess, 0.17 eV higher (its largest move is Ca's 0.25 Å); Ca2 from a starting structure with bonded anions, 0.29 eV higher (its largest move is P's 0.94 Å and its shortest new contact is P–P at 2.33 Å); Ca1 from its first guess, 0.46 eV higher (its largest move is Ca's 0.33 Å); Ca2 from a starting structure with bonded anions, 0.66 eV higher; Ca1 from a starting structure with bonded anions, 0.79 eV higher; Ca3 from a starting structure with bonded anions, 1.20 eV higher; Ca2 from a starting structure with bonded anions, 1.63 eV higher; Ca1 from a starting structure with bonded anions, 1.94 eV higher."]}, "run_times": {"this_property": ["The learned potential PET-OMat, relaxations of a supercell with a vacancy (83 atoms, 3 defect positions): 89 s on 16 vCPUs (AMD EPYC).", "r²SCAN relaxation in a fixed cell, 18 runs (4 k-points): from 28 s (83 atoms, 4 steps) to 97 s (83 atoms, 7 steps) on 16 vCPUs, summing to 14 min.", "r²SCAN single point, 38 runs (83 atoms): from 21 s (4 k-points) to 91 s (4 k-points, spin-polarised) on 16 vCPUs (AMD EPYC), summing to 30 min.", "r²SCAN single point, 2 runs (28 atoms): 15 s (12 k-points) and 24 s (24 k-points) on 4 vCPUs (AMD EPYC).", "Together these used 12 vCPU-hours.", "Its runs, timed or not, include those on the perfect crystal, but not any shared ones behind its element's energy."]}}